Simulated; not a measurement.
{"formula": "ZnSe", "space_group": "R3m", "property": "refractive index and optical absorption", "method": {"name": "r²SCAN by independent particles, moved to HSE06's gap, without excitons, local fields, phonons or spin–orbit coupling", "program": "dft", "known_error": "In our tests on 54 crystals with direct gaps over 1.2 eV, it missed the refractive index measured below the gap by 3% on average, while Abbe numbers were about a quarter too high, and absorption near the edge was often only half the measured."}, "notes": ["The onsets share the error of HSE06's gap. In our tests on 150 semiconductors to which it gave 1 to 4 eV, HSE06 missed the measured gap by 0.3 eV on average, and was up to about 1 eV too narrow in ionic ones.", "The remaining notes are on the crystal's structure and ground state.", "The gap in r²SCAN is typically 20 to 30% too narrow, by our tests."], "caution": "Some of these results are doubtful; see the notes after them.", "values": {"refractive_index_at_long_wavelengths": 2.45, "electronic_permittivity": 6.02, "refractive_index_at_589_nm": 2.62, "refractive_index_at_589_nm_by_polarisation": {"across c": 2.62, "along c": 2.63}, "birefringence_at_long_wavelengths": 0.009, "birefringence_at_589_nm": 0.008, "abbe_number": null, "onset_of_direct_absorption_at_1_per_μm_eV": 2.48, "onset_above_band_gap_eV": 0.04, "onset_of_direct_absorption_at_10_per_μm_eV": 3.82, "direct_absorption_at_589_nm_per_μm": 0, "efficiency_of_an_ideal_solar_cell_0.5_μm_thick_by_direct_absorption_percent": 12.6}, "measured": ["Measured on ZnSe (F-43m): electronic permittivity 5.9.", "Measured on ZnSe (F-43m): electronic permittivity 5.7.", "Measured on ZnSe (phase not stated): refractive index 2.66 (single crystal, at 550 nm, cubic).", "Measured on ZnSe (F-43m): refractive index 2.66 (wavelength given as 500-600 nm).", "Measured on ZnSe (F-43m): refractive index 2.41 (mid-infrared).", "Measured on ZnSe (F-43m): refractive index 2.44 (at 2000 nm, 298 K).", "Measured on ZnSe (F-43m): refractive index 2.4 (at 2500 nm).", "Measured on ZnSe (F-43m): refractive index 2.4 (mean value).", "Measured on ZnSe (cubic, F-43m): refractive index 2.6 (single crystal, at 633 nm)."], "structure": {"cell": {"a": 4.003, "c": 39.346}, "sites": [["Zn", "3a", 0, 0, 0], ["Zn", "3a", 0, 0, 0.1668], ["Zn", "3a", 0, 0, 0.4166], ["Zn", "3a", 0, 0, 0.5835], ["Se", "3a", 0, 0, 0.0624], ["Se", "3a", 0, 0, 0.2293], ["Se", "3a", 0, 0, 0.4791], ["Se", "3a", 0, 0, 0.6459]], "relaxed_in": "r²SCAN", "starting_structure": "a calculated one from the Alexandria database"}, "ground_state": {"method": "r²SCAN", "program": "dft", "energy_above_hull_meV_per_atom": 0, "magnetic_order": "none"}, "notes_on_the_results": {"notes": ["Every transition is moved up by 0.55 eV, which makes the least direct gap 2.44 eV, as in HSE06. That is also its band gap.", "The transition across r²SCAN's least direct gap, at Γ, is allowed: its Kane energy 2|p|²/m is 8.49 eV, as a mean over polarisations (13 across c and 0.00 along c). That is summed over the 2 transitions within about 0.03 eV of the lowest. Another strong transition lies only 0.05 eV higher, and isn't counted.", "The polarisations' onsets lie close together: their spread, from where one reaches 1 per μm to where all do, is 0.04 eV.", "Up to 9 eV, the mean ε₂, smoothed by 0.1 eV, has peaks of 8.1 at 5.0 eV and 13 at 6.2 eV.", "The mean index rises by 0.1982 from 656 to 486 nm, for an Abbe number of 8.2, which doesn't count, since the crystal absorbs at or near those wavelengths.", "Sunlight (AM1.5G) offers 7.0 mA/cm² above the band gap of 2.44 eV, of which a film 500 nm thick on a mirror, with no reflection at its front, absorbs 6.4. With only the radiative loss of a perfect absorber with that gap, a film's efficiency would be 12.6%.", "Spin–orbit coupling, which is left out, narrows the least direct gap by 0.15 eV, and may move the onsets by as much."]}, "run_times": {"this_property": ["HSE06 single point with band energies (8 atoms, 64 k-points, bands at 1 k-point): 16 s on 16 vCPUs (AMD EPYC).", "r²SCAN single point with independent-particle optics (8 atoms, 98 k-points, 91 bands, k·p interpolation between the k-points): 32 s on 4 vCPUs (AMD EPYC).", "r²SCAN single point with independent-particle optics (8 atoms, 98 k-points, 1 k-point for the optics, 15 empty bands): 14 s on 4 vCPUs (AMD EPYC).", "Together these used 7.3 vCPU-minutes."]}}